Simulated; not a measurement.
{"formula": "Bi2Ge2Te5", "space_group": "R3m", "property": "Seebeck coefficient against doping and temperature", "of": {"carriers": "holes"}, "method": {"name": "Boltzmann equation at a constant relaxation time, on r²SCAN's bands with spin–orbit coupling and without rVV10", "program": "The DFT code and BoltzTraP2 26.3.1", "known_error": "In our tests on six undoped semimetals at 300 K, it had the wrong sign in four, and missed the measured coefficients by 9 to 177 μV/K. In later tests with the DFT code on ScAs and WSi₂, whose bands overlap by over 1 eV, it had the right signs, and missed their small coefficients by up to 7 μV/K. In our tests on 18 doped crystals with gaps under 1 eV in r²SCAN, it missed 76 measured coefficients by 24 μV/K in the median, and nine in ten by under 100. Our checks add no k-points between the lines that a note describes, so a value can occasionally be off by several times what they show, above all where many bands cross near an edge, as in a supercell."}, "notes": ["Each mass is that of one parabolic band with as many holes and the same conductivity or Seebeck coefficient. Those are of the holes alone, and count the undoped crystal's own among them.", "The values without an axis are for grains of all orientations side by side.", "While one sign of carrier conducts, the coefficient depends on how the relaxation time changes with energy, and not on its length. The second set of values has scattering in proportion to the density of states, which in doped crystals missed measurements by more, nearly always falling short, and sometimes had the wrong sign. Among undoped semimetals it had the measured sign in CoSi, NbP, NbAs, TaAs and ScAs, but on r²SCAN's bands not in Fe₂VAl.", "Doping only moves the Fermi level in the static crystal's bands, which is crude at 10²¹ per cm³. Phonon drag and polarons are left out, and whether the crystal can be so doped or so heated isn't calculated.", "The remaining notes are on the crystal's structure and ground state.", "Without spin–orbit coupling, the gap in r²SCAN+rVV10 of a compound of Pb, Bi or Po can be far wider than the real one, as it is in PbTe and Bi₂Te₃.", "With spin–orbit coupling a gap in r²SCAN+rVV10 is usually too narrow, so it needn't be nearer the real one than the gap without."], "caution": "Some of these results are doubtful; see the notes after them.", "structure": {"cell": {"a": 4.264, "c": 54.364}, "sites": [["Bi", "3a", 0, 0, 0], ["Bi", "3a", 0, 0, 0.4108], ["Ge", "3a", 0, 0, 0.1944], ["Ge", "3a", 0, 0, 0.5936], ["Te", "3a", 0, 0, 0.1099], ["Te", "3a", 0, 0, 0.2999], ["Te", "3a", 0, 0, 0.5025], ["Te", "3a", 0, 0, 0.7045], ["Te", "3a", 0, 0, 0.9013]], "relaxed_in": "r²SCAN+rVV10", "starting_structure": "a calculated one from the Alexandria database"}, "values": {"net_doping_per_cm3": [1e+18, 1e+19, 1e+20, 1e+21], "seebeck_coefficient_microvolt_per_K": {"300 K": [44, 52, 40, 8], "600 K": [-4, 2, 35, 29], "900 K": [-27, -24, 5, 53]}, "seebeck_coefficient_with_scattering_by_density_of_states_microvolt_per_K": {"300 K": [63, 59, 11, -13], "600 K": [47, 46, 30, -30], "900 K": [35, 35, 28, -28]}, "seebeck_coefficient_by_axis_microvolt_per_K": {"a": {"300 K": [47, 55, 41, 10], "600 K": [-1, 4, 34, 29], "900 K": [-29, -26, 1, 49]}, "c": {"300 K": [4, 13, 35, -1], "600 K": [-35, -26, 56, 29], "900 K": [-12, -7, 39, 69]}}, "conductivity_over_relaxation_time_1e18_per_ohm_m_s": {"300 K": [5.0, 5.3, 9.3, 22], "600 K": [8.2, 8.2, 9.4, 21], "900 K": [11, 11, 11, 21]}, "conductivity_over_relaxation_time_by_axis_1e18_per_ohm_m_s": {"a": {"300 K": [6.9, 7.3, 13, 27], "600 K": [11, 11, 13, 26], "900 K": [15, 15, 15, 26]}, "c": {"300 K": [1.2, 1.2, 1.6, 12], "600 K": [2.1, 2.1, 2.3, 11], "900 K": [3.5, 3.5, 3.6, 11]}}, "undoped_seebeck_coefficient_microvolt_per_K": {"300 K": 43, "600 K": -4, "900 K": -28}, "undoped_seebeck_coefficient_with_scattering_by_density_of_states_microvolt_per_K": {"300 K": 63, "600 K": 47, "900 K": 36}, "undoped_seebeck_coefficient_by_axis_microvolt_per_K": {"a": {"300 K": 46, "600 K": -1, "900 K": -29}, "c": {"300 K": 3, "600 K": -36, "900 K": -13}}, "undoped_conductivity_over_relaxation_time_1e18_per_ohm_m_s": {"300 K": 5.0, "600 K": 8.2, "900 K": 11}, "undoped_conductivity_over_relaxation_time_by_axis_1e18_per_ohm_m_s": {"a": {"300 K": 6.9, "600 K": 11, "900 K": 15}, "c": {"300 K": 1.2, "600 K": 2.1, "900 K": 3.5}}, "undoped_carriers_of_each_sign_per_cm3": {"300 K": 2.5e+19, "600 K": 6.7e+19, "900 K": 1.3e+20}, "fermi_level_below_the_valence_band_top_eV": {"300 K": [0.06, 0.06, 0.13, 0.44], "600 K": [0.07, 0.08, 0.13, 0.43], "900 K": [0.09, 0.1, 0.13, 0.41]}, "conductivity_mass_in_electron_masses": {"300 K": [0.19, 0.2, 0.31, 1.3], "600 K": [0.34, 0.35, 0.43, 1.3], "900 K": [0.53, 0.54, 0.59, 1.4]}, "seebeck_mass_in_electron_masses": {"300 K": [0.44, 0.44, 0.33, 0.27], "600 K": [0.4, 0.4, 0.38, 0.48], "900 K": [0.42, 0.42, 0.42, 0.63]}, "highest_power_factor_over_relaxation_time_1e10_W_per_m_K2_s": {"300 K": 2.4, "600 K": 2.3, "900 K": 5.8}, "doping_at_that_power_factor_per_cm3": {"300 K": 5e+19, "600 K": 6e+20, "900 K": 1e+21}, "seebeck_coefficient_at_that_power_factor_microvolt_per_K": {"300 K": 58, "600 K": 37, "900 K": 53}, "overlap_of_these_bands_eV": 0.05}, "ground_state": {"method": "r²SCAN+rVV10", "program": "dft", "energy_above_hull_meV_per_atom": 48, "magnetic_order": "none"}, "notes_on_the_results": {"notes": ["The undoped crystal's own electrons and holes change the coefficient by 10 μV/K or more up to 10¹⁹ per cm³ at 300 K, up to 10²⁰ at 600 K and up to 10²⁰ at 900 K, and the second set's often at heavier doping and lower temperature too. Those values, of which some even have their sign reversed, hang on the overlap, and on giving electrons and holes the same relaxation time. r²SCAN can close a real gap. HSE06 gives these bands no gap.", "The bands have an overlap of 0.05 eV, against a gap of 0.39 eV without spin–orbit coupling. A narrow gap or an overlap can change much with the method, and these results with it.", "The sums count the calculated bands' states within 1.2 eV of the band edges, with BoltzTraP2's limit on the Fermi function's argument (fd._FD_XMAX) set to 60. For the second set, our script finds the mean squared velocity at each energy in bins of 0.005 meV, on up to eight randomly shifted k-meshes.", "BoltzTraP2 interpolated the bands from 2,432 k-points that symmetry leaves distinct, and misses further points near the edges by about 1 meV. The crystal's lattice planes lie up to 18.1 Å apart, so each k-point near a band edge was put on a line of 16 across the zone, at right angles to those planes. As a check, the sums were repeated with lines of half as many, and with a Fourier series that is smoother from one line to the next, and on a coarser mesh of the interpolated bands, each time with other random shifts. That changes the given tables of Seebeck coefficients and conductivities by 3% or less, with a coefficient's size taken as at least 86 μV/K and at most 500.", "The undoped values hang on the overlap, and the coefficient above all on the assumption that electrons and holes have the same relaxation time. At 600 and 900 K the two sets disagree even in its sign, so the bands alone don't settle it.", "The highest power factor is sought among the dopings of 10¹⁷ to 10²¹ per cm³ that give the coefficient the carriers' own sign, and leave the Fermi level within 0.5 eV of the overlap. At 900 K it is still rising at one of those limits. At 300, 600 and 900 K its coefficient is under 100 μV/K in size, so the carriers' own conduction of heat would leave a poor thermoelectric.", "The remaining notes are on the crystal's structure and ground state.", "Another structure of this formula, one from the Materials Project in space group P-3m1, lies 12 meV per atom below the crystal."]}, "run_times": {"this_property": ["r²SCAN single point, 2 runs (9 atoms): 9 s (49 k-points) and 14 s (169 k-points) on 4 vCPUs (AMD EPYC).", "r²SCAN single point with band energies, 4 runs (9 atoms, 100 k-points): from 13 s (bands at 12 k-points) to 28 s (bands at 57 k-points) on 4 vCPUs (AMD EPYC), summing to 92 s.", "r²SCAN+SOC single point with band energies, 13 runs (9 atoms, 100 k-points): from 18 s (bands at 21 k-points) to 5.2 min (bands at 223 k-points) on 16 vCPUs, summing to 33 min.", "BoltzTraP2, band interpolation and Boltzmann transport, 4 runs (9 atoms, 16 bands): from 67 s (1,224 irreducible k-points) to 2.7 min (2,432 irreducible k-points) on 4 vCPUs (AMD EPYC), summing to 7.8 min.", "Together these used 9.3 vCPU-hours."]}}